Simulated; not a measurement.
{"formula": "K2Mg(CO3)2", "space_group": "R-3m", "property": "the thermal expansion, the Grüneisen parameter, and the volume and bulk modulus when warm", "method": {"name": "quasi-harmonic phonons, starting from the crystal as relaxed in r²SCAN", "program": "The DFT code; the learned potential PET-OMAD; the learned potential PET-MAD; the learned potential PET-OMat", "settings": {"functional": "r2SCAN", "axes": false}, "run_in": "r²SCAN", "by_quantity": ["bulk modulus: r²SCAN, Reuss's bound at 300 K", "Grüneisen parameter: r²SCAN, quasi-harmonic to first order, at 300 K", "heat capacity: r²SCAN, quasi-harmonic to first order, at constant pressure, with the electrons' part, if any, at 300 K", "linear thermal expansion: r²SCAN, quasi-harmonic to first order, at 300 K; a mean over directions"], "in_general": "Phonons at a few wavevectors are calculated with the crystal pulled and pushed, after relaxing it in the chosen functional. Grüneisen's relation gives the expansion, at the volume of 0 K. Further anharmonicity and magnetic disorder are left out. For 50 simple crystals at 300 K, PBEsol and r²SCAN were typically 5–10% off measurement, and one time in ten a quarter off (Adachi, 2009; Corruccini and Gniewek, 1961; others). The DFT code gives the forces and stresses. Our own scripts take the compliance and the phonons by finite differences, and sum over the modes. Learned potentials, on structures that they relaxed, usually guide the choice of wavevectors and swelling.", "caveats": ["Learned potentials only chose its wavevectors and screened its stability.", "Here the full approximation takes each frequency as a straight line in the strain. In our test on seven cubic crystals, a fifth to a third of its rise over the first-order value came from that simplification.", "This first-order formula was chosen here over the full quasi-harmonic one because it matched measured expansions better, and this crystal may have been among those compared."]}, "caution": "Some of these results are doubtful; see the notes after them.", "structure": {"cell": {"a": 5.154, "c": 17.184}, "sites": [["K", "6c", 0, 0, 0.2103], ["Mg", "3a", 0, 0, 0], ["C", "6c", 0, 0, 0.404], ["O", "18h", 0.1443, 0.8557, 0.5947]], "relaxed_in": "r²SCAN", "starting_structure": "a calculated one from the Materials Project"}, "values": {"mean_linear_thermal_expansion_at_300_K_by_r²SCAN_in_10⁻⁶/K": 20.8, "mean_linear_thermal_expansion_from_300_to_1000_K_by_r²SCAN_in_10⁻⁶/K": null, "mean_Grüneisen_parameter_at_300_K_by_r²SCAN": 1.41, "thermal_pressure_coefficient_at_300_K_by_r²SCAN_in_MPa/K": 3.21, "Reuss_bulk_modulus_at_300_K_by_r²SCAN_in_GPa": "47.5 (and 55.1 at 0 K without vibrations)", "heat_capacity_at_constant_pressure_at_300_K_by_r²SCAN_in_J/(K·mol_of_atoms)": 17.1, "volume_at_300_K_with_vibrations_by_r²SCAN_in_Å³_per_atom": "12.28 (and 11.98 without them)", "mean_linear_thermal_expansion_at_300_K_in_the_full_quasi-harmonic_approximation_by_r²SCAN_in_10⁻⁶/K": null, "share_of_the_positive_part_of_the_expansion_at_300_K_that_modes_with_a_negative_Grüneisen_parameter_cancel_by_r²SCAN_in_%": 0}, "notes_on_the_results": {"notes": ["Thermal expansion, quasi-harmonic to first order, in the DFT code with r²SCAN. The phonons are frozen waves at one special wavevector, in a supercell of 22 atoms, with the crystal pulled and pushed by up to 0.8%. The wavevectors were chosen by the learned potentials PET-OMAD and PET-MAD, which give 26.3 and 21.0 × 10⁻⁶/K for the mean coefficient, on structures that the potentials relaxed and DFT didn't. In our tests such a set typically missed a denser one's mean coefficient by 1%, and one time in ten by 4%.", "At 300 K the mean linear coefficient is 20.8 × 10⁻⁶/K. The mean coefficient is 12.7 at 100 K, 18.9 at 200 K, 21.7 at 400 K, 22.3 at 500 K and 22.8 at 700 K. By 1000 K its mean length has changed by over 1.7%, beyond which this first-order theory isn't trusted. At face value, and if the crystal stays solid, it gives 23.2 at 1000 K, 23.4 at 1300 K and an average of 22.5 from 300 to 1000 K, which isn't counted as a result. The modes and the stiffness are kept as at 0 K, so a real crystal's coefficient usually rises further when hot.", "At 300 K the coefficient is the mean Grüneisen parameter, 1.41, times the heat capacity, 2.28 J/(K cm³), over three times the bulk modulus, 51.4 GPa by Reuss's bound, all at the volume that zero-point motion gives at 0 K. The first two multiply to the thermal pressure coefficient, by which the pressure rises at fixed volume: 3.21 MPa/K. The full quasi-harmonic approximation, which lets the crystal soften as it swells, gives 24.1 × 10⁻⁶/K, which differs by over 15%, and so isn't counted as a result. In our test on alkali halides it was, in PBEsol, 30 to 60% above measurement, and in r²SCAN 10 to 25%, while the first-order value was within 10% in both. Here the full approximation takes each frequency as a straight line in the strain. In our test on seven cubic crystals, a fifth to a third of its rise over the first-order value came from that simplification.", "The lowest third of the modes, at 145 cm⁻¹ on average and with 46% of their kinetic energy on O, have a Grüneisen parameter of 1.85, and add 13.1 × 10⁻⁶/K to the mean coefficient. For the middle third (303 cm⁻¹, 60% on O) those are 1.22 and 7.5, and for the highest (1075 cm⁻¹, 57% on O) 0.17 and 0.3. In our test, a finer set of wavevectors typically moved such a parameter by under 0.1, but by up to 0.4, and a frequency by up to 6%. Modes with a negative Grüneisen parameter cancel under 1% of what the rest adds.", "Zero-point motion changes the static crystal's volume by +1.23%, and warming to 300 K by a further +1.26%, which makes 12.28 Å³ per atom. That takes the bulk modulus from the static crystal's 55.1 GPa to 47.5. The heat capacity at 300 K is 16.7 J/(K·mol of atoms) at constant volume, and 17.1 at constant pressure.", "The calculated modes' frequencies follow, in cm⁻¹ at the volume of 0 K, with each one's Grüneisen parameter under an even pressure in brackets. At q = (0, 1/2, 1): 103 (2.67), 107 (2.70), 111 (2.43), 113 (2.19), 129 (0.25), 139 (1.14), 163 (2.04), 166 (1.42), 174 (2.14), 188 (1.47), 205 (1.80), 209 (1.98), 210 (1.07), 230 (1.15), 234 (1.26), 255 (0.83), 256 (0.63), 300 (1.09), 309 (1.98), 309 (1.57), 341 (1.17), 680 (0.17), 690 (0.22), 696 (0.22), 697 (0.19), 866 (−0.03), 876 (0.04), 1098 (0.25), 1099 (0.25), 1387 (0.23), 1442 (0.26), 1463 (0.25), 1508 (0.20). Here q is in the reciprocal axes of the conventional cell.", "In DFT the crystal is stable at the wavevectors that were calculated, near the volume that zero-point motion gives it, and hasn't been tested elsewhere. It is stable throughout the zone in the learned potentials PET-OMAD, PET-MAD and PET-OMat, on structures that the potentials relaxed and DFT didn't. Left out are defects, melting and other changes of phase, and any anharmonicity beyond the modes' shift with strain."], "on_the_method": {"caveats": ["The wavevectors were chosen by the learned potentials PET-OMAD and PET-MAD, which give 26.3 and 21.0 × 10⁻⁶/K for the mean coefficient, on structures that the potentials relaxed and DFT didn't. In our tests such a set typically missed a denser one's mean coefficient by 1%, and one time in ten by 4%.", "The full quasi-harmonic approximation, which lets the crystal soften as it swells and here, as a simplification, takes each frequency as a straight line in the strain, gives 24.1 × 10⁻⁶/K, which differs by over 15%, and so isn't counted as a result. In our test on alkali halides it was, in PBEsol, 30 to 60% above measurement, and in r²SCAN 10 to 25%, while the first-order value was within 10% in both.", "For the middle third (303 cm⁻¹, 60% on O) those are 1.22 and 7.5, and for the highest (1075 cm⁻¹, 57% on O) 0.17 and 0.3. In our test, a finer set of wavevectors typically moved such a parameter by under 0.1, but by up to 0.4, and a frequency by up to 6%."]}}, "run_times": {"this_calculation": ["The learned potential PET-OMAD, relaxation, and quasi-harmonic phonons in supercells (11-atom unit cell): 71 s on 4 vCPUs (AMD EPYC).", "The learned potential PET-MAD, relaxation, and quasi-harmonic phonons in supercells (11-atom unit cell): 92 s on 4 vCPUs (AMD EPYC).", "The learned potential PET-OMat, relaxation, and quasi-harmonic phonons in supercells (11-atom unit cell): 66 s on 4 vCPUs (AMD EPYC).", "r²SCAN single point, 38 runs: from 5 s (11 atoms, 196 k-points) to 37 s (22 atoms, 48 k-points) on 4 vCPUs (AMD EPYC), summing to 14 min.", "Together these used 70 vCPU-minutes."]}}